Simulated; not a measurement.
{"formula": "Hf4CoAu", "space_group": "P4/mmm", "property": "altermagnetism and spin splitting", "method": {"name": "r²SCAN", "program": "dft", "known_error": "Its classing of a given order agreed with a second analysis for all 137 antiferromagnets in our tests, so it is as sure as the calculated order and structure."}, "notes": ["The values leave out spin–orbit coupling.", "The remaining notes are on the crystal's structure and ground state.", "r²SCAN puts the magnetic metals Cr, Fe and Co too low in energy beside many of their compounds, so one that has been made can seem unstable, most of all where that element is among its competing phases.", "r²SCAN can give a metal moments that are too large, or that the real one lacks, and can choose the wrong order."], "caution": "The crystal's structure or ground state is in some doubt; see the notes after the results.", "structure": {"cell": {"a": 3.19, "c": 11.225}, "sites": [["Hf", "2g", 0, 0, 0.3281], ["Hf", "2h", 0.5, 0.5, 0.1422], ["Co", "1a", 0, 0, 0], ["Au", "1d", 0.5, 0.5, 0.5]], "relaxed_in": "r²SCAN", "starting_structure": "a guess, made by putting other elements into a structure that a learned potential had relaxed, and scaling its cell"}, "values": {"is_altermagnet": false, "largest_spin_moment_within_a_sphere_μB": 1.39}, "ground_state": {"method": "r²SCAN", "program": "dft", "energy_above_hull_meV_per_atom": 24, "magnetic_order": "antiferromagnetic", "kind_of_order_is_decided_in_this_method": false}, "notes_on_the_results": {"notes": ["In the calculated order, spins are parallel out to 10.09 Å, and opposed in all of the Co–Co pairs at 11.23 Å and in none at 11.50 Å. The real crystal's pattern can be another.", "It isn't an altermagnet, since a translation takes one spin's atoms to the other's, which makes the two spins' bands the same at every k-point. None of the orders that were searched is one.", "The remaining notes are on the crystal's structure and ground state.", "The magnetic order is undecided, since the lowest states are too close to rank with confidence."]}}